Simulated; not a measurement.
{"formula": "Y3AgAl3", "space_group": "C2/m", "property": "relaxed structure and formation energy", "method": {"name": "r²SCAN", "program": "dft", "known_error": "On alloys and other crystals with few anions or none in our tests, it missed measured formation enthalpies by 0.05 eV per atom and volumes by 1.5% on average. Its competing phases and elements may have used one too. Put on one zero, their energies agreed within 0.13 meV per atom in nine of ten, but about one magnetic run in fifty ended in another state."}, "notes": ["A learned potential took the relaxation's first steps, and DFT finished it. No distortion of lower symmetry was looked for, except any that an order of spins or orbitals brings, so the crystal may be unstable against one.", "The hull is built from a list of measured and predicted phases of these elements, in the same method. Most of those were relaxed by a learned potential and then loosely by DFT, which in a few left the potential's cell as it was.", "In our tests the cohesive energies of 22 transition metals missed by 0.4 eV per atom on average, and a compound carries its elements' errors in proportion.", "The states at the Fermi level are averaged over about 0.1 eV.", "A label such as Y1 counts that element's sites, in the structure's order.", "The formation energy is relative to hcp Y (ferromagnetic in r²SCAN, unlike the real metal; the moments lower it by about 40 meV per atom), fcc Ag and fcc Al.", "Our list of phases has no other structure of this formula, so none was compared."], "caution": "Some of these results are doubtful; see the notes after them.", "values": {"formation_energy_eV_per_atom": -0.458, "energy_above_hull_meV_per_atom": 20, "cohesive_energy_eV_per_atom": 4.17, "band_gap_eV": 0.0, "states_at_fermi_level_per_eV_per_atom": 0.6, "unenhanced_sommerfeld_coefficient_mJ_per_K2_per_mol_of_atoms": 1.4, "density_g_per_cm3": 4.55, "volume_Å3_per_atom": 23.77, "magnetic_order": "ferromagnetic", "kind_of_order_is_decided_in_this_method": true, "net_moment_μB_per_formula_unit": 0.59, "dimensions_of_bonding": 3, "is_polar": false, "nearest_neighbours_Å": {"Ag–Al": 2.6, "Al–Al": 2.61, "Y–Al": 3.09}, "neighbours": {"Y1": "7 Al at 3.09 to 3.51 Å, 4 Ag (3 at 3.21 and 1 at 3.31 Å) and 4 Y (1 at 3.73, 1 at 3.78 and 2 at 3.89 Å)", "Y2": "7 Al (2 at 3.14, 3 at 3.16 and 2 at 3.23 Å) and 6 Y at 3.64 to 3.94 Å", "Y3": "6 Al (2 at 3.10, 1 at 3.18 and 3 at 3.20 Å), 2 Ag at 3.35 Å and 6 Y at 3.64 to 3.89 Å", "Ag": "4 Al (2 at 2.60, 1 at 2.69 and 1 at 2.80 Å) and 6 Y (3 at 3.21, 1 at 3.31 and 2 at 3.35 Å)", "Al1": "3 Ag (2 at 2.60 and 1 at 2.80 Å), 1 Al at 2.68 Å and 6 Y at 3.16 to 3.51 Å", "Al2": "2 Al at 2.61 and 2.65 Å (105° apart) and 7 Y at 3.10 to 3.23 Å", "Al3": "1 Al at 2.65 Å, 1 Ag at 2.69 Å (Al–Al–Ag 110°) and 7 Y (2 at 3.09, 2 at 3.16 and 3 at 3.20 Å)"}, "shortest_distances_of_other_pairs_Å": {"Ag–Ag": 3.68}, "lowest_mixture_of_other_formulas": [{"formula": "YAl2", "space_group": "Fd-3m", "share_of_atoms": 0.429, "formation_energy_eV_per_atom": -0.581, "structure_is_from": "the Materials Project"}, {"formula": "YAg", "space_group": "Pm-3m", "share_of_atoms": 0.286, "formation_energy_eV_per_atom": -0.323, "structure_is_from": "the Materials Project"}, {"formula": "YAl", "space_group": "Pbcm", "share_of_atoms": 0.286, "formation_energy_eV_per_atom": -0.479, "structure_is_by_analogy": true}], "energy_above_that_mixture_meV_per_atom": 20}, "structure": {"cell": {"a": 10.969, "b": 4.471, "c": 14.449, "beta": 110.09}, "sites": [["Y", "4i", 0.03, 0, 0.3789], ["Y", "4i", 0.1027, 0, 0.9219], ["Y", "4i", 0.2413, 0, 0.2243], ["Ag", "4i", 0.2533, 0, 0.6021], ["Al", "4i", 0.3703, 0, 0.4575], ["Al", "4i", 0.3919, 0, 0.9245], ["Al", "4i", 0.4636, 0, 0.7673]], "relaxed_in": "r²SCAN", "before_relaxation": {"source": "a calculated one from the Alexandria database", "space_group": "C2/m", "cell": {"a": 10.962, "b": 4.493, "c": 14.455, "beta": 109.99}, "sites": [["Y", "4i", 0.0304, 0, 0.3794], ["Y", "4i", 0.103, 0, 0.9228], ["Y", "4i", 0.2398, 0, 0.2238], ["Ag", "4i", 0.2543, 0, 0.6038], ["Al", "4i", 0.371, 0, 0.4567], ["Al", "4i", 0.3912, 0, 0.9249], ["Al", "4i", 0.4672, 0, 0.7686]]}}, "notes_on_the_results": {"notes": ["The relaxed crystal is itself among the listed phases, one from Alexandria.", "DFT often gives a metal weak moments that the real one lacks, so this one's may not be real."]}, "run_times": {"relaxation_and_ground_state": ["The learned potential PET-MAD, first guess at the structure, which DFT may not use (14 atoms): 13 s on 4 vCPUs (AMD EPYC).", "r²SCAN single point, 2 runs (14 atoms): 16 s (120 k-points, light settings) and 20 s (36 k-points, spin-polarised) on 4 vCPUs (AMD EPYC).", "r²SCAN single point, 9 runs: from 11 s (14 atoms, 288 k-points) to 76 s (28 atoms, 60 k-points, spin-polarised, light settings) on 16 vCPUs (AMD EPYC), summing to 4.0 min.", "r²SCAN relaxation, 2 runs (14 atoms, 144 k-points, 5 steps): 14 s and 29 s (spin-polarised) on 16 vCPUs (AMD EPYC).", "r²SCAN single point (28 atoms, 60 k-points, spin-polarised, light settings): 85 s on 16 vCPUs (AMD EPYC).", "r²SCAN single point with band energies (14 atoms, 288 k-points, bands at 232 k-points, spin-polarised): 53 s on 16 vCPUs (AMD EPYC).", "Together these used 1.9 vCPU-hours."]}}